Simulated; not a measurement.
{"formula": "SiC", "space_group": "F-43m", "property": "point defect", "of": {"defect": "V on Si's site"}, "method": {"name": "r²SCAN supercell at one k-point, searched from several starting structures in PBEsol, corrected for its size, and set against HSE06's band edges, with the energies of the states that are stable or nearly so from a larger supercell of 144 atoms", "program": "VASP 6.6.1, with our DFT code for the band edges and the permittivity, and pydefect 0.10.1 for the correction", "known_error": "Twenty-nine levels of Ti to Cu, nearly all in tetrahedral semiconductors, were 0.2 eV from measured ones on average, but both in gaps of over 3.5 eV were 0.8 too high; formation energies were 0.5 eV off for Schottky and Frenkel pairs, nearly all in halides, and a like calculation of neutral oxygen vacancies was 0.8 eV off; those tests had no larger supercell. This method failed a later check on 3d metals on a host atom's site, though it would have passed without the cases in Ge. It missed 8 of 35 measured levels, and we allowed at most a fifth. With each missed one put at a band edge, it was off by 19% of the gap on average, and a guess of mid-gap by 23%. That leaves out 10 more, which it hadn't been run for. Of the 19 in hosts other than Ge it missed 1, and was off by 10%, against that guess's 24%."}, "notes": ["Where V has a partly filled d or f shell, its levels are less sure, since r²SCAN misplaces such a shell.", "Only the nearest neighbours are listed, so longer bonds may be left out.", "The remaining notes are on the crystal's structure and ground state.", "The gap in r²SCAN is typically 20 to 30% too narrow, by our tests."], "values": {"host_band_gap_eV": 2.23, "stable_charges": [1, 0], "further_charges_may_be_stable": true, "transition_levels": [{"charges": "+1/0", "above_valence_band_eV": 1.4, "below_conduction_band_eV": 0.83, "kind": "electron localised at the defect"}], "formation_energy_with_fermi_level_at_valence_band_top_eV": {"+1": 1.2, "0": 2.6, "-1": 5.13}, "formation_energy_with_fermi_level_in_mid_gap_eV": 2.31, "growth_for_these_energies": {"favours_the_defect": "most", "chemical_potentials_from_elements_at_0_K_eV": {"V": -1.21, "Si": -0.6}, "in_equilibrium_with": ["elemental C", "solid V₆C₅ from the Materials Project"]}, "unpaired_electrons": {"+1": 0, "0": 1}, "capture_of_a_carrier": {"charge_before": 0, "captures": "hole", "zero_phonon_line_eV": 1.4, "relaxation_energy_eV": 0.29, "mean_phonon_energy_meV": 92, "huang_rhys_factor": 3.1, "classical_barrier_to_nonradiative_capture_eV": 1.08, "emission_peak_if_radiative_eV": 1.11, "emission_width_at_300_K_eV": 0.39}}, "measured": ["Measured on SiC (3C, F-43m): defect level above the valence band 1.7 eV (for V, donor, optical photoionization threshold, p-type, photo-EPR).", "Measured on SiC (3C, F-43m): defect level above the valence band 1.7 eV (for V, donor, Si site, optical photoionization threshold, p-type, photo-EPR threshold).", "Measured on SiC (3C, F-43m): defect level below the conduction band 0.66 eV (for V, 300 K, donor)."], "structure": {"cell": {"a": 4.356}, "sites": [["Si", "4a", 0, 0, 0], ["C", "4c", 0.25, 0.25, 0.25]], "relaxed_in": "r²SCAN", "starting_structure": "a measured one from the Crystallography Open Database"}, "ground_state": {"method": "r²SCAN", "program": "our DFT code", "energy_above_hull_meV_per_atom": 0, "magnetic_order": "none"}, "notes_on_the_results": {"notes": ["Charges from +1 to −3 were calculated, in a supercell of 72 atoms whose images lie 9.7 Å apart. There, at one mean-value k-point, away from Γ, VASP relaxed 23 defect structures with PBEsol, and then, with r²SCAN, the best at each charge that the defect held. A relaxation stops, often at its first step in the second functional, once it is predicted to gain under 4 meV more in the first or 8 meV in the second, and that gain is counted. One that runs out of steps may have up to 50 meV left. The size correction (after Kumagai and Oba) uses a static permittivity of 9.8.", "Aligned by the mean electrostatic potential, HSE06's valence-band top lies 0.50 eV below r²SCAN's, and its conduction-band bottom 0.01 eV above r²SCAN's, whose gap is 1.72 eV with the supercell's settings. Unless it is said below, a deep level stays put while those edges move, so its depth changes by that edge's shift.", "With r²SCAN, VASP also relaxed the states that are stable or nearly so in a larger supercell, of 144 atoms whose images lie 12.7 Å apart, and corrected them likewise. That changed their energies by −0.05 eV at +1, 0.00 eV at 0, +0.03 eV at 0 with the electron trapped and +0.01 eV at −1. The results include those changes, while the structures, the relaxation that follows a capture and any other state's energy are the first cell's. Counting from the valence-band top, the first cell alone gave (+1/0) at 1.32 eV.", "At the level (+1/0) the electron is localised on a single V (one with 4 C neighbours). Its energy is taken from the orbital that it fills, in the distorted cell with that orbital empty, since r²SCAN would spread it out, and moves with the conduction-band bottom from r²SCAN to HSE06. It isn't known whether the defect can turn negative, since no starting structure put a second electron into the first one's distortion.", "At a charge of +1, it has 4 C at 1.92 Å, where Si had 4 C at 1.89 Å. At a charge of 0 the defect has the localised electron. 85% of its orbital is on one V. The V's 4 bonds to C, of 1.92 Å, lengthen by 0.04 Å.", "At a charge of 0 the defect can capture a hole from the valence-band top, which frees 1.40 eV. The atoms then move, by 0.5 amu^½ Å in mass-weighted distance, and give 0.29 eV to phonons, so the emission peaks at 1.11 eV. Of that relaxation, 0.11 eV is the correction for the cell's size, mostly for the ions' polarisation beyond it. The motion and its forces are only those within the cell. By the forces that set off that motion, the phonons' mean energy is 92 meV, and so the Huang–Rhys factor is 3.1. That makes the band 0.38 eV wide at half its height in the cold, and 0.39 eV at 300 K. The two states' parabolas cross 1.1 eV up, which is the classical barrier to capture without light. Any error in HSE06's gap passes into these energies. Stiff modes rule the phonons' mean energy, so the Huang–Rhys factor is a lower bound. This isn't the light of a transition within V's own d or f shells, which wasn't calculated. In our tests in GaN, this method's emission peaks were 0.15 to 0.9 eV too low.", "The functionals r²SCAN, HSE06 and DD-RSH-CAM agree that this defect can turn positive (a donor level), but not on whether it can also turn negative (an acceptor level): in r²SCAN it is stable at a charge of +1 and 0; in HSE06 and DD-RSH-CAM at +1, 0 and −1. A level counts here however deep it is, and needn't dope the crystal. Further charges may be stable in each. Of the levels that can be compared, (+1/0) differs most: r²SCAN, HSE06 and DD-RSH-CAM put it 63%, 52% and 33% of the way up their gaps, and differ by 30% of the gap. These results aren't independent: each hybrid starts from r²SCAN's structures and spins and tries no other charge, and r²SCAN takes HSE06's band edges.", "Across a series of dopants on Si's site in this crystal, r²SCAN, HSE06 and DD-RSH-CAM mostly agree on the trend of the levels that all three give as values. Among 16 dopants, 63 pairs of those levels have the same charges and lie at least 5% of the gap apart in some functional, and all three put 58 of these pairs in the same order. That leaves out any level that one of them doesn't settle, on which they may agree less. On whether a dopant can turn positive, negative, both or neither anywhere in the gap, they agree for 14 of the 20 whose stable charges all three give."]}, "run_times": {"this_property": ["Our DFT code, r²SCAN single point (2 atoms, 432 k-points): 3 s on 4 vCPUs (AMD EPYC).", "Our DFT code, HSE06 single point with band energies (2 atoms, 432 k-points, bands at 1 k-point): 4 s on 16 vCPUs (AMD EPYC).", "Our DFT code, r²SCAN single point with band energies (2 atoms, 10×10×10 k-mesh, bands at 4 k-points): 3 s on 4 vCPUs (AMD EPYC).", "Our DFT code, r²SCAN DFPT Γ-point phonons, permittivity and Born charges with their ground state (2 atoms, 432 k-points, further k-points of its own for the field's response): 5 s on 4 vCPUs (AMD EPYC).", "pydefect, finite-size charge corrections, 33 runs: 2 to 3 s each on 4 vCPUs (AMD EPYC), summing to 73 s.", "Its runs, timed or not, include those on the perfect crystal, and any on an element, but not those behind its hull of competing phases."]}}